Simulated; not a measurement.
{"formula": "CsLi2I2Cl", "space_group": "Cmcm", "property": "electric field gradients and quadrupole couplings", "method": {"name": "r²SCAN+rVV10", "program": "dft", "known_error": "In our tests on 74 crystals, 83 quadrupole couplings of various elements lay typically 10% from the measured ones, and within 25% four times in five, though small ones can be far off."}, "notes": ["The gradients are for atoms at rest. Vzz is the tensor's principal value of largest size. A coupling is the size of eQVzz/h, for the isotope's tabulated quadrupole moment Q (Stone, IAEA, INDC(NDS)-0833, 2021).", "Spin–orbit coupling is left out, which can move the gradients at and beside I. In our tests it moved some heavy elements' by next to nothing, and Bi's in Bi₂Se₃ by over half.", "The remaining notes are on the crystal's structure and ground state.", "The gap of a halide in r²SCAN+rVV10 is typically 25 to 35% too narrow, by our tests.", "With spin–orbit coupling a gap in r²SCAN+rVV10 is usually too narrow, so it needn't be nearer the real one than the gap without."], "caution": "Some of these results are doubtful; see the notes after them.", "structure": {"cell": {"a": 10.542, "b": 12.217, "c": 6.287}, "sites": [["Cs", "4c", 0, 0.1651, 0.25], ["Li", "8e", 0.3577, 0, 0], ["I", "8g", 0.2117, 0.8718, 0.25], ["Cl", "4c", 0, 0.5819, 0.25]], "relaxed_in": "r²SCAN+rVV10", "starting_structure": "a calculated one from the Alexandria database"}, "values": {"sites": {"Cs": {"Vzz_1e21_V_per_m2": 3.96, "asymmetry": 0.02, "isotope": "133Cs", "quadrupole_coupling_size_MHz": 0.328, "highest_NQR_line_MHz": 0.07}, "Li": {"Vzz_1e21_V_per_m2": 0.044, "asymmetry": 0.37, "isotope": "7Li", "quadrupole_coupling_size_MHz": 0.042, "highest_NQR_line_MHz": 0.022}, "I": {"Vzz_1e21_V_per_m2": -4.44, "asymmetry": 0.95, "isotope": "127I", "quadrupole_coupling_size_MHz": 73.9, "highest_NQR_line_MHz": 19.7}, "Cl": {"Vzz_1e21_V_per_m2": -2.85, "asymmetry": 0.6, "Vzz_axis": "along b", "isotope": "35Cl", "quadrupole_coupling_size_MHz": 5.62, "highest_NQR_line_MHz": 2.98}}}, "ground_state": {"method": "r²SCAN+rVV10", "program": "dft", "energy_above_hull_meV_per_atom": 28, "magnetic_order": "none"}, "notes_on_the_results": {"notes": ["By Löwdin's projections, Cl's p orbital along the axis of Vzz holds 1.94 electrons, and the two across it 1.91 each on average. These counts move charge from anions to cations, so they compare only between sites with like neighbours, and to about 0.03 electron. In our tests an imbalance of under 0.2 electron followed the gradient poorly.", "Where the asymmetry is near 1, Vzz's sign and axis say little."]}, "run_times": {"this_property": ["r²SCAN+rVV10 single point with electric field gradients (12 atoms, 90 k-points): 38 s on 4 vCPUs (Intel Xeon).", "r²SCAN+rVV10 single point (12 atoms, 90 k-points): 29 s on 4 vCPUs (Intel Xeon).", "Together these used 4.5 vCPU-minutes."]}}